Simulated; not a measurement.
{"material": "amorphous Si₅₄Y₂₉Ca₁₇ oxide", "family": "silicate glasses and oxynitrides", "design": {"base": "Si", "second": "Ca", "second_percent": 17, "third": "Y", "third_percent": 29, "fourth": null, "fourth_percent": 0, "nitrogen": 0}, "nominal_atomic_percent": {"Ca": 6.33, "O": 62.76, "Si": 20.11, "Y": 10.8}, "method": "One cell of this glass, which learned potentials quenched from the melt and DFT then relaxed. One cell's values scatter about the glass's. Springs kept the hot anions from pairing. So fast a quench leaves more disorder than a real glass has, and the composition may really crystallise or unmix. VASP then calculated the cells in r²SCAN+rVV10 at one k-point, without spin. A cell counts as relaxed if no force is over 0.15 eV/Å. A learned potential proposes how the ions follow a strain or a field, and directions in which it slides are pinned. That can leave one cell's modulus a fifth too high. The moduli are Voigt's averages, an upper bound. Neighbours are counted within 1.32 times the cation's usual distance to its three nearest anions, and their means are over the cations. The mean bond length averages each kind of bond's median. The formation energy is from the elements' crystals and molecules, whose runs had their own cutoff and k-meshes, with no correction. The electrons' responses are plain r²SCAN's. The spectrum is of independent electrons on a finer mesh, with the empty bands raised by HSE06's shift. Tauc's line is fitted where α is 30,000 to 200,000 per cm, and no gap is given where it ends well below the cells' lowest transitions. The index is at 633 nm, from ε∞ in a finite field, with that spectrum's dispersion.", "check_against_measurements": {"summary": "Against measurements on dense films and bulk glasses of oxides and oxynitrides, this method's mean error, and its root-mean-square error in a change, were: density 1% low and 5% (45 cases); Young's modulus 18% low and 21% (29 cases); index 1% high and 3% (34 cases); dielectric constant κ 3% low and 37% (76 cases); Tauc gap 13% low and 23% (31 cases, and 1 with no value). Over amorphous materials of all sorts, they were 1% high and 2% for 50 bond lengths, and 1% high and 13% for 53 coordination numbers. No formation energy or thermal conductivity was compared.", "properties": {"density": {"bar": "met", "least_change_taken_as_resolved": "12%"}, "Young's modulus": {"bar": "missed, with an error in a change of 21% (23% among films), against a bar of 11% and 64% for predicting no change", "least_change_taken_as_resolved": "26%"}, "refractive index": {"bar": "missed, with an error in a change of 4.1% among films, against a bar of 3.5% and 19% for predicting no change", "least_change_taken_as_resolved": "7%"}, "dielectric constant κ": {"bar": "missed, with an error in a change of 37% (45% among films), against a bar of 15% and 90% for predicting no change", "least_change_taken_as_resolved": "57%"}, "Tauc gap": {"bar": "missed, with an error in a change of 23%, against a bar of 9% and 39% for predicting no change", "least_change_taken_as_resolved": "26%"}, "mean bond length": {"bar": "missed, with an error in a change of 2.7% among films, against a bar of 2% and 22% for predicting no change", "least_change_taken_as_resolved": "4%"}, "mean coordination number": {"bar": "missed, with an error in a change of 13% (15% among films), against a bar of 10% and 69% for predicting no change", "least_change_taken_as_resolved": "17%"}}}, "atoms_in_the_cell": {"Ca": 7, "O": 62, "Si": 20, "Y": 10}, "density_g_per_cm3": 3.358, "youngs_modulus_gpa": 76.038, "mean_coordination": 5.054, "mean_bond_length_angstrom": 2.033, "formation_energy_ev_per_atom": -3.319, "static_dielectric_constant": 9.993, "refractive_index": 1.685, "tauc_gap_ev": 6.429, "bulk_modulus_gpa": 74.612, "shear_modulus_gpa": 28.583, "electronic_dielectric_constant": 2.792, "hse06_gap_between_levels_at_gamma_ev": 5.628, "failures": [], "structure_from_the_learned_potential": {"cubic_cell_side_angstrom": 11.065, "positions_angstrom": {"Ca": [[0.328, 8.228, 10.019], [2.535, 7.205, 7.267], [10.266, 4.715, 9.41], [8.918, 10.315, 5.864], [5.642, 2.543, 8.091], [1.156, 3.917, 2.08], [7.225, 5.365, 6.911]], "O": [[3.108, 2.94, 2.473], [9.199, 4.191, 7.453], [1.345, 9.965, 8.842], [9.01, 3.049, 10.249], [6.172, 4.679, 8.83], [0.383, 1.665, 2.555], [4.912, 6.424, 10.521], [9.973, 6.858, 3.133], [4.933, 10.783, 0.276], [9.951, 6.891, 5.837], [8.603, 1.63, 8.003], [2.166, 7.351, 5.073], [0.323, 6.695, 8.221], [9.321, 2.267, 5.472], [7.087, 3.042, 6.332], [3.837, 7.555, 3.143], [8.195, 3.846, 2.496], [1.776, 9.413, 6.399], [6.085, 4.33, 0.485], [6.433, 9.906, 7.152], [1.091, 3.663, 8.796], [3.539, 3.036, 8.504], [3.083, 1.627, 0.059], [3.802, 2.949, 5.46], [10.129, 0.061, 4.128], [1.796, 10.14, 0.464], [3.933, 0.393, 9.098], [5.03, 9.436, 5.048], [0.282, 8.093, 1.274], [8.164, 8.309, 4.445], [2.96, 5.17, 0.695], [2.936, 5.59, 9.03], [10.862, 5.539, 0.863], [8.109, 5.627, 4.536], [6.977, 0.214, 5.023], [10.437, 10.435, 1.542], [3.348, 5.171, 4.159], [2.587, 0.718, 4.556], [2.5, 7.568, 10.479], [4.276, 8.541, 8.157], [1.263, 3.582, 4.659], [2.08, 1.504, 6.86], [10.348, 8.922, 7.459], [6.499, 6.21, 2.586], [6.111, 1.289, 2.113], [5.77, 1.985, 10.292], [10.78, 1.167, 9.616], [4.197, 10.553, 2.741], [7.565, 6.223, 10.426], [1.412, 6.226, 2.796], [4.684, 0.702, 6.302], [6.602, 9.67, 1.966], [10.874, 0.162, 6.817], [6.085, 3.961, 3.785], [8.796, 6.938, 8.238], [8.26, 0.624, 10.423], [6.1, 7.264, 6.661], [1.421, 9.879, 3.014], [2.504, 4.825, 6.701], [8.724, 1.109, 2.149], [6.726, 8.348, 9.104], [9.028, 8.454, 10.449]], "Si": [[6.149, 5.35, 10.284], [9.063, 6.976, 4.467], [10.168, 7.296, 7.379], [5.831, 8.434, 7.703], [3.305, 1.441, 5.825], [8.634, 2.824, 6.849], [9.257, 1.595, 9.535], [4.468, 1.105, 10.46], [7.273, 4.952, 3.245], [2.662, 4.093, 5.226], [5.487, 10.88, 1.865], [0.638, 9.973, 7.358], [2.511, 4.216, 8.267], [0.82, 9.594, 1.593], [8.021, 7.528, 9.592], [3.288, 6.152, 10.54], [10.187, 0.639, 2.639], [0.035, 6.632, 1.983], [5.767, 10.621, 5.847], [2.677, 6.626, 3.769]], "Y": [[3.406, 9.491, 9.945], [7.407, 2.153, 4.075], [4.522, 4.427, 2.125], [6.058, 8.12, 3.548], [2.882, 9.455, 4.514], [8.393, 10.128, 0.698], [7.463, 2.567, 0.656], [2.576, 0.931, 2.176], [1.795, 1.493, 9.086], [0.378, 1.578, 5.226]]}}, "structure_relaxed_by_dft": {"cubic_cell_side_angstrom": 11.043, "positions_angstrom": {"Ca": [[0.345, 8.234, 9.98], [2.546, 7.201, 7.248], [10.269, 4.703, 9.415], [8.884, 10.282, 5.858], [5.658, 2.544, 8.073], [1.088, 3.89, 2.148], [7.235, 5.368, 6.897]], "O": [[3.035, 2.907, 2.498], [9.204, 4.187, 7.444], [1.357, 9.952, 8.815], [8.992, 3.038, 10.213], [6.184, 4.674, 8.811], [0.349, 1.651, 2.554], [4.925, 6.433, 10.487], [9.934, 6.832, 3.106], [4.938, 10.771, 0.291], [9.949, 6.877, 5.814], [8.587, 1.624, 7.971], [2.186, 7.315, 5.062], [0.341, 6.673, 8.205], [9.306, 2.276, 5.444], [7.079, 3.055, 6.313], [3.83, 7.551, 3.114], [8.188, 3.85, 2.494], [1.749, 9.388, 6.37], [6.077, 4.322, 0.49], [6.428, 9.903, 7.158], [1.11, 3.656, 8.792], [3.558, 3.031, 8.475], [3.093, 1.636, 0.069], [3.777, 2.933, 5.422], [10.077, 0.045, 4.121], [1.77, 10.12, 0.446], [3.936, 0.392, 9.083], [5.007, 9.405, 5.068], [0.266, 8.064, 1.248], [8.145, 8.296, 4.441], [2.986, 5.153, 0.696], [2.954, 5.591, 9.007], [10.829, 5.493, 0.854], [8.093, 5.609, 4.544], [6.95, 0.218, 5.009], [10.388, 10.403, 1.532], [3.334, 5.145, 4.12], [2.568, 0.701, 4.546], [2.498, 7.557, 10.475], [4.273, 8.525, 8.142], [1.231, 3.581, 4.655], [2.056, 1.506, 6.849], [10.325, 8.899, 7.462], [6.52, 6.236, 2.576], [6.049, 1.339, 2.129], [5.782, 1.987, 10.266], [10.769, 1.157, 9.595], [4.181, 10.527, 2.752], [7.572, 6.211, 10.423], [1.399, 6.221, 2.779], [4.664, 0.702, 6.306], [6.601, 9.689, 1.995], [10.828, 0.165, 6.804], [6.066, 3.969, 3.769], [8.782, 6.912, 8.213], [8.246, 0.608, 10.386], [6.12, 7.26, 6.654], [1.396, 9.848, 3.003], [2.512, 4.822, 6.682], [8.672, 1.11, 2.143], [6.727, 8.339, 9.104], [9.046, 8.43, 10.415]], "Si": [[6.153, 5.345, 10.269], [9.044, 6.959, 4.454], [10.159, 7.27, 7.36], [5.833, 8.424, 7.7], [3.285, 1.43, 5.815], [8.628, 2.828, 6.826], [9.242, 1.581, 9.502], [4.477, 1.109, 10.441], [7.259, 4.962, 3.235], [2.644, 4.087, 5.205], [5.47, 10.885, 1.886], [0.627, 9.959, 7.343], [2.525, 4.214, 8.25], [0.794, 9.565, 1.579], [8.024, 7.506, 9.571], [3.301, 6.147, 10.522], [10.13, 0.623, 2.631], [0.021, 6.607, 1.959], [5.748, 10.602, 5.848], [2.678, 6.608, 3.735]], "Y": [[3.42, 9.47, 9.934], [7.389, 2.161, 4.072], [4.498, 4.327, 2.114], [6.04, 8.119, 3.539], [2.866, 9.427, 4.501], [8.347, 10.08, 0.668], [7.468, 2.574, 0.662], [2.542, 0.905, 2.166], [1.804, 1.483, 9.078], [0.363, 1.564, 5.205]]}}, "run_times": ["melt and quench on the learned potential PET-MAD-S 1.6 (with VASP's single points, to correct its pressure), 6 runs (97 to 102 atoms): 4,463 to 6,439 s each on 4 vCPUs (AMD EPYC, Intel Xeon).", "r²SCAN+rVV10 relaxation in VASP, 6 runs (97 to 102 atoms): 356 to 1,534 s each on 16 vCPUs (AMD EPYC, Intel Xeon).", "r²SCAN response to a field in VASP, 4 runs (97 to 102 atoms): 1,957 to 4,310 s each on 16 vCPUs (AMD EPYC).", "r²SCAN response to a field in VASP (again, by damped steps, as the Born charges had missed their sum rule) (97 atoms): 3,034 s on 16 vCPUs (AMD EPYC).", "r²SCAN+rVV10 force constants in VASP, 4 runs (97 to 102 atoms): 486 to 1,407 s each on 16 vCPUs (AMD EPYC, Intel Xeon).", "r²SCAN+rVV10 elastic constants in VASP, 6 runs (97 to 102 atoms): 770 to 2,936 s each on 16 vCPUs (AMD EPYC, Intel Xeon).", "HSE06 levels in VASP, 4 runs (97 to 102 atoms): 208 to 287 s each on 16 vCPUs (AMD EPYC).", "r²SCAN optical spectrum in VASP, 4 runs (97 to 102 atoms): 745 to 921 s each on 16 vCPUs (AMD EPYC)."]}